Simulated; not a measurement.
{"formula": "Cu3NbTe4", "space_group": "P-43m", "property": "point defect", "of": {"defect": "interstitial Nb"}, "method": {"name": "HSE06 supercell at one k-point, with the atoms held where r²SCAN+rVV10 left them after a search in PBEsol, and corrected for its size", "program": "VASP 6.6.1, with our DFT code for the band gap and the permittivities, and pydefect 0.10.1 for the correction", "known_error": "This sort of defect wasn't checked systematically, but donors' levels deeper than 0.1 eV were 0.3 eV from measured ones on average, and anion vacancies' 0.5 eV."}, "notes": ["Charges from +3 to −1 were calculated, in a supercell of 48 atoms whose images lie 10.2 Å apart. There, at one mean-value k-point, away from Γ, VASP relaxed 15 defect structures with PBEsol, and then, with r²SCAN+rVV10, the best at each charge that the defect held. A relaxation stops, often at its first step in the second functional, once it is predicted to gain under 4 meV more in the first or 8 meV in the second, and that gain is counted. One that runs out of steps may have up to 50 meV left. The size correction (after Kumagai and Oba) uses a static permittivity of 9.8.", "Each charge's spin was chosen at a k-point that splits degenerate levels, and in PBEsol unless another came close there, so a higher one may be the true one. Only its likeliest places were calculated, so a lower one may have been missed. Only the nearest neighbours are listed, so longer bonds may be left out.", "The remaining notes are on the crystal's structure and ground state.", "r²SCAN+rVV10 puts Cu's and Ag's filled d levels too high, so such a compound's gap is typically 0.6 to 1.1 eV too narrow, and can close."], "caution": "Some of these results are doubtful; see the notes after them.", "values": {"host_band_gap_eV": 1.52, "stable_charges": [2, 1, 0, -1], "transition_levels": [{"charges": "+2/+1", "above_valence_band_eV": 0.22, "below_conduction_band_eV": 1.3}, {"charges": "+1/0", "above_valence_band_eV": 1.07, "below_conduction_band_eV": 0.45}, {"charges": "0/-1", "above_valence_band_eV": 1.39, "below_conduction_band_eV": 0.13}]}, "structure": {"cell": {"a": 5.906}, "sites": [["Cu", "3c", 0, 0.5, 0.5], ["Nb", "1b", 0.5, 0.5, 0.5], ["Te", "4e", 0.2408, 0.2408, 0.2408]], "relaxed_in": "r²SCAN+rVV10", "starting_structure": "a calculated one from the Materials Project"}, "ground_state": {"method": "r²SCAN+rVV10", "program": "our DFT code", "energy_above_hull_meV_per_atom": 0, "magnetic_order": "none"}, "notes_on_the_results": {"notes": ["VASP then ran HSE06 on five of the defect's structures and on the perfect cell, with the atoms held. Those are the states that were stable in r²SCAN or might become so, with any other spin that lay lowest in PBEsol but that neither of the two could hold, and the hybrid hasn't tested any other charge. The valence-band top is the perfect cell's highest level, moved by r²SCAN's step from its k-point to the true top, and the gap of 1.5 eV is HSE06's by our DFT code. These values leave out spin–orbit coupling, which narrows the ground state's gap by 0.08 eV.", "As the Fermi level rises through the gap, the defect's charge goes from +2 to +1, then 0, then −1. (+2/+1) lies 0.22 eV above the valence-band top and 1.30 eV below the conduction-band bottom. (+1/0) lies 1.07 eV above the valence-band top and 0.45 eV below the conduction-band bottom. (0/−1) lies 1.39 eV above the valence-band top and 0.13 eV below the conduction-band bottom.", "Counting from the valence-band top, the study from r²SCAN+rVV10's energies, in the same gap, has (+2/+1) at 0.35 eV; (+1/0) at 1.03 eV; (0/−1) at 1.33 eV.", "At a charge of +2, with one unpaired electron and 63% of the atoms' spin on one Nb, it has 3 Cu at 2.68 Å, 1 Nb at 2.74 Å and 6 Te at 2.93 to 3.02 Å. At a charge of +1, with two unpaired electrons and 61% of the atoms' spin on one Nb, it has 3 Cu at 2.70 Å, 1 Nb at 2.72 Å and 6 Te at 2.91 to 3.04 Å. At a charge of 0, with one unpaired electron and 64% of the atoms' spin on one Nb, it has 1 Nb at 2.68 Å, 3 Cu at 2.71 Å and 6 Te at 2.88 to 3.06 Å. At a charge of −1, it has 1 Nb at 2.62 Å, 3 Cu at 2.72 Å and 6 Te at 2.88 to 3.05 Å.", "Where Nb has a partly filled d or f shell, its levels are less sure, since its structures and spins come from semilocal functionals, and a hybrid too can misplace such a shell. That near the valence-band top, and at so high a charge, (+2/+1) may not lie in the gap at all, given the error of the correction for the cell's size."]}, "run_times": {"this_property": ["Our DFT code, r²SCAN single point, 2 runs (8 atoms): 13 s (256 k-points) and 15 s (54 k-points) on 4 vCPUs.", "Our DFT code, r²SCAN single point with band energies, 3 runs (8 atoms): from 7 s (54 k-points, bands at 19 k-points) to 11 s (5×5×5 k-mesh, bands at 4 k-points) on 4 vCPUs (Intel Xeon), summing to 26 s.", "Our DFT code, HSE06 single point with band energies (8 atoms, 5×5×5 k-mesh, bands at 5 k-points): 77 s on 16 vCPUs (AMD EPYC).", "Our DFT code, r²SCAN DFPT Γ-point phonons, permittivity and Born charges with their ground state (8 atoms, 5×5×5 k-mesh, further k-points of its own for the field's response): 90 s on 16 vCPUs (AMD EPYC).", "pydefect, finite-size charge corrections, 24 runs: 2 to 4 s each on 4 vCPUs, summing to 59 s.", "Its runs, timed or not, include those on the perfect crystal, and the semilocal search for the defect's structures."]}}